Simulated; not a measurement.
{"formula": "Ba5Bi2O10", "space_group": "Cc", "property": "doping limits", "method": {"name": "r²SCAN supercells of the charged native defects, at one k-point, corrected for their size, and set against HSE06's band edges", "program": "VASP 6.6.1, with our DFT code for the band edges and the permittivity, and pydefect 0.10.1 for the correction", "known_error": "Where two crystals' limits differed by 0.75 eV or more, the one with the lower value had reached the higher measured carrier density in 26 of 26 p-type pairs, mostly against three oxides, and 36 of 47 n-type ones, and in wide gaps the limits can be too hopeful by 0.7 eV or more."}, "notes": ["The limits are from vacancies of Ba, Bi and O; interstitial Ba, Bi and O; the antisites O on Ba, O on Bi, Ba on O, Bi on O, Bi on Ba and Ba on Bi. Of the sites of Ba and O, only three each were calculated. Net charges are in brackets, with any spin. With its electrons paired, each is taken at its usual charges, or, if it has none, at growing charges of both signs, up to one that is too great for it, and beyond 4 only as far as its ions' full charges lead. Unpaired electrons are tried where one of those states has a level for them. A listed state needn't be the defect's stable one anywhere in the gap, and at a high charge may include carriers that the host traps beside it. The supercell has 102 atoms, and its images lie 10.8 Å apart. There, at one mean-value k-point, away from Γ, VASP relaxed 139 defect structures with PBEsol, and then, with r²SCAN, each defect's best at each charge that it held. A relaxation stops, often at its first step in the second functional, once it is predicted to gain under 4 meV more in the first or 8 meV in the second, and that gain is counted. One that runs out of steps may have up to 50 meV left. The size correction (after Kumagai and Oba) uses a static permittivity of 18 to 23 by axis.", "A limit is the Fermi level at which the first of these native defects costs nothing, and says nothing of whether a dopant dissolves or is shallow.", "The remaining notes are on the crystal's structure and ground state.", "The gap in r²SCAN is typically 20 to 30% too narrow, by our tests."], "caution": "The crystal's structure or ground state is in some doubt; see the notes after the results.", "values": {"host_band_gap_eV": 2.79, "p_type_limit_above_valence_band_eV": null, "n_type_limit_below_conduction_band_eV": null, "growth_for_these_limits": "the one that needs the least gas", "are_only_lower_bounds": true}, "structure": {"cell": {"a": 6.254, "b": 10.869, "c": 18.474, "beta": 88.55}, "sites": [["Ba", "4a", 0, 0.0088, 0], ["Ba", "4a", 0.0223, 0.0145, 0.7442], ["Ba", "4a", 0.0226, 0.3175, 0.8951], ["Ba", "4a", 0.0475, 0.3409, 0.3507], ["Ba", "4a", 0.505, 0.1685, 0.6235], ["Bi", "4a", 0.0241, 0.3473, 0.7042], ["Bi", "4a", 0.4951, 0.1716, 0.0416], ["O", "4a", 0.0899, 0.4811, 0.2439], ["O", "4a", 0.182, 0.2136, 0.4779], ["O", "4a", 0.2532, 0.3829, 0.6112], ["O", "4a", 0.2119, 0.2353, 0.0032], ["O", "4a", 0.2562, 0.2541, 0.7586], ["O", "4a", 0.2699, 0.1843, 0.2745], ["O", "4a", 0.3157, 0.067, 0.1256], ["O", "4a", 0.4463, 0.4184, 0.3729], ["O", "4a", 0.5182, 0.0174, 0.9781], ["O", "4a", 0.4655, 0.3077, 0.132]], "relaxed_in": "r²SCAN", "starting_structure": "a guess, made by putting other elements into another crystal's structure, and relaxing or resizing it with learned potentials"}, "ground_state": {"method": "r²SCAN", "program": "our DFT code", "energy_above_hull_meV_per_atom": 5, "magnetic_order": "none"}, "notes_on_the_results": {"notes": ["Aligned by the mean electrostatic potential, HSE06's valence-band top lies 0.71 eV below r²SCAN's, and its conduction-band bottom 0.28 eV above r²SCAN's, whose gap is 1.80 eV with the supercell's settings. These values leave out spin–orbit coupling, which widens the ground state's gap by 0.02 eV. HSE06 can make a gap this wide too narrow, and both limits too hopeful. In our tests the limits were up to 0.7 eV too hopeful in main-group oxides and nitrides, and the gaps fell shortest in salts, while those of titanates and a tantalate were about right. The chemical potentials are bounded by the crystal's competing phases, calculated in our DFT code with r²SCAN at 0 K, and by O₂ at 1000 K and 1 bar, with free energies from CODATA and the NIST-JANAF tables. Any lower form of its own formula is ignored. These energies put the crystal 5 meV per atom above its competing phases of other formulas, which is within the functional's error, so it is taken as level with them, which narrows the chemical potentials' range or fixes them.", "p-type limit: not settled, since a calculation gave no energy for interstitial Bi (5+), interstitial Bi (3+) and Bi on Ba (3+), which might pin first. The structures that did settle put it at 1.36 eV or more, counted from the valence-band top into the gap. With the Fermi level at that value, the O vacancy (2+) costs nothing. This is with chemical potentials, counted from the elements at 0 K, of −4.49 eV for Ba, −2.54 eV for Bi and −1.03 eV for O, in equilibrium with solid BaO from the Materials Project, solid Ba₄Bi₂O₉ (structure by analogy) and solid Ba₂BiO₄ (structure by analogy). By these energies the crystal can't form from O₂ at 1000 K and 1 bar (−1.10 eV for O), so the growth that needs the least of that gas is taken, whether or not it is the best. For p-type doping it is usually the worst. The limit depends on how stable solid Ba₄Bi₂O₉ and solid Ba₂BiO₄ really are, for which only a predicted structure was used.", "In that growth, with the Fermi level at the valence-band top, the formation energies, in the order in which the donors would pin it, are −2.72 eV for the O vacancy (2+), −0.98 eV for Bi on Ba (+), −2.56 eV for Bi on O (5+), −1.83 eV for Ba on O (4+), −1.45 eV for Bi on O (4+, spin 1/2), −0.46 eV for interstitial Ba (2+), −0.61 eV for Ba on O (3+, spin 1/2), 0.15 eV for Ba on O (2+), 0.65 eV for Bi on O (3+), 1.60 eV for Ba on O (+, spin 1/2) and 1.91 eV for Bi on O (+). For a lower form of Ba on O (2+), a lower form of Ba on O (4+), a lower form of Bi on O (+), a lower form of Bi on O (3+), Bi on O (7+) and Bi on O (2+) there is only a rough estimate from PBEsol, by which each would pin the Fermi level later. Around the O vacancy (2+), its 4 nearest Ba (at first 2.51 to 2.67 Å away) move about 0.3 Å outwards.", "n-type limit: not settled, since the whole cell rearranged around one form of O on Bi (5−), O on Bi (7−), Ba on O (4−) and Bi on O (3−), which might pin first. The structures that did settle put it at 0.50 eV or more, counted from the conduction-band bottom into the gap. With the Fermi level at that value, the Ba vacancy (2−) costs nothing. This is in the same growth. The limit depends on how stable solid Ba₄Bi₂O₉ and solid Ba₂BiO₄ really are, for which only a predicted structure was used.", "In that growth, with the Fermi level at the conduction-band bottom, the formation energies, in the order in which the acceptors would pin it, are −1.01 eV for the Ba vacancy (2−), −0.89 eV for O on Ba (2−), −1.72 eV for O on Ba (4−), −0.73 eV for interstitial O (2−), −0.52 eV for Ba on Bi (3−), −0.70 eV for the Bi vacancy (5−), −0.41 eV for O on Ba (3−, spin 1/2), −0.25 eV for O on Bi (5−), −0.03 eV for interstitial O (−, spin 1/2), 0.12 eV for the Bi vacancy (4−, spin 1/2), 0.75 eV for Ba on Bi (2−, spin 1/2), 1.19 eV for O on Bi (3−), 0.71 eV for the Ba vacancy (−, spin 1/2), 1.81 eV for O on Bi (2−, spin 1/2), 3.33 eV for Ba on O (2−), 2.18 eV for Bi on O (−), 3.58 eV for O on Bi (−) and 4.40 eV for Ba on O (−, spin 1/2). Where a defect costs more at a greater charge, by these energies it never takes that charge with the Fermi level in the gap. For a lower form of Ba on O (2−) and Bi on O (2−) there is only a rough estimate from PBEsol, by which each would pin the Fermi level later. Around the Ba vacancy (2−), its 6 nearest O (at first 2.51 to 2.97 Å away) move by up to 0.8 Å outwards and 0.1 Å inwards.", "O on Ba (2+) and O on Bi (+) are left out, since each doesn't hold that charge here, and takes electrons from the valence band or from distant atoms. O on Bi (4−) is left out, since it doesn't hold that charge here, and gives electrons to the conduction band or to distant atoms. O on Ba (+), Bi on Ba (2+) and O on Ba (−) are left out, since each gave no energy, so a limit may in truth lie deeper in the gap. Whether a defect holds a charge was tested only in PBEsol or r²SCAN, so a state that is left out might be held with the Fermi level between r²SCAN's band edge and HSE06's. One of the runs for each of O on Ba (2+), O on Bi (+), Bi on O (7+) and O on Ba (4−) gave no usable energy, so a cheaper form may have been missed.", "The remaining notes are on the crystal's structure and ground state.", "The crystal's relaxation moved far from the starting structure."]}, "run_times": {"this_property": ["Our DFT code, r²SCAN single point (34 atoms, 16 k-points): 43 s on 4 vCPUs (Intel Xeon).", "Our DFT code, HSE06 single point with band energies (34 atoms, 16 k-points, bands at 1 k-point): 4.3 min on 32 vCPUs (Intel Xeon).", "Our DFT code, r²SCAN single point with band energies (34 atoms, 30 k-points, bands at 4 k-points): 26 s on 16 vCPUs (Intel Xeon).", "Our DFT code, r²SCAN DFPT Γ-point phonons, permittivity and Born charges with their ground state (34 atoms, 30 k-points, further k-points of its own for the field's response): 3.1 min on 16 vCPUs (AMD EPYC).", "pydefect, finite-size charge corrections, 148 runs: 1 to 5 s each on 4 vCPUs, summing to 6.8 min.", "Our DFT code, r²SCAN DFPT permittivity and Born charges with their ground state (34 atoms, 30 k-points, further k-points of its own for the field's response): 73 s on 16 vCPUs (AMD EPYC).", "Our DFT code, RPA@r²SCAN dielectric matrix at one q-point with its ground state (34 atoms, 3 k-points, 2,619 empty bands, 100 eV screening cutoff): 7.6 min on 16 vCPUs (Intel Xeon).", "Our DFT code, DD-RSH-CAM single point (34 atoms, 16 k-points): 3.1 min on 32 vCPUs (Intel Xeon).", "Our DFT code, DD-RSH-CAM's screened stand-in single point with band energies (34 atoms, 16 k-points, bands at 1 k-point): 3.4 min on 32 vCPUs (Intel Xeon).", "Its runs, timed or not, include those on the perfect crystal, and any on an element, but not those behind its hull of competing phases."]}}